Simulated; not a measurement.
{"formula": "CuMg2WO6", "space_group": "P2_1/c", "property": "magnetic ground state among collinear orders", "method": {"name": "r²SCAN", "program": "dft", "known_error": "On insulators without a U in our tests, it told rightly whether a magnet has a net moment or is an antiferromagnet in 124 of 135, missed measured ordered moments by 0.4 μB on average, and gave an order to 9 of 22 that really have none. Its competing phases and elements may have used any of our builds. Put on one zero, their energies agreed within 0.13 meV per atom in nine of ten, but about one magnetic run in fifty ended in another state."}, "notes": ["The moments are spins alone, and a site's is that within a sphere whose radius is about 0.4 of its atom's shortest bond.", "A label such as O1 counts that element's sites, in the structure's order.", "The values with spin–orbit coupling rest on a further run, with no atom moved and the spins started along c. All the others leave it out."], "caution": "Some of these results are doubtful; see the notes after them.", "values": {"magnetic_order": "antiferromagnetic", "kind_of_order_is_decided_in_this_method": true, "net_moment_μB_per_formula_unit": 0.0, "site_moments_μB": {"Cu": [0.63, -0.63], "O1": [0.04, -0.04], "O2": [0.09, -0.09]}, "with_spin_orbit": {"sizes_of_spin_moments_μB": {"Cu": 0.63}}, "without_it_on_the_same_k_points": {"sizes_of_spin_moments_μB": {"Cu": 0.63}}, "list_of_orders": [{"order": "the ground state's order (spins opposed in all of the Cu–Cu pairs at 4.99 Å, none at 5.10 Å and none at 5.43 Å)", "energy_meV_per_magnetic_atom": -12.5}, {"order": "spins opposed in all of the Cu–Cu pairs at 4.99 Å, none at 5.10 Å and half at 5.43 Å", "energy_meV_per_magnetic_atom": -12.5}, {"order": "spins opposed in all of the Cu–Cu pairs at 4.99 Å, none at 5.10 Å and all at 5.43 Å", "energy_meV_per_magnetic_atom": -12.5}, {"order": "spins opposed in none of the Cu–Cu pairs at 4.99 Å, all at 5.10 Å and half at 5.43 Å", "energy_meV_per_magnetic_atom": -10.1}, {"order": "parallel spins", "energy_meV_per_magnetic_atom": 0}]}, "structure": {"cell": {"a": 4.986, "b": 5.105, "c": 9.578, "beta": 119.97}, "sites": [["Cu", "2a", 0, 0, 0], ["Mg", "4e", 0.2029, 0.0407, 0.7198], ["W", "2d", 0.5, 0, 0.5], ["O", "4e", 0.1464, 0.1923, 0.4634], ["O", "4e", 0.205, 0.7107, 0.3884], ["O", "4e", 0.449, 0.1223, 0.3014]], "relaxed_in": "r²SCAN", "starting_structure": "a calculated one from the Materials Project"}, "ground_state": {"method": "r²SCAN", "program": "dft", "energy_above_hull_meV_per_atom": 90}, "notes_on_the_results": {"notes": ["By their coarse meshes of k-points, the list's energies can be several meV off.", "Spins are opposed in all of the Cu–Cu pairs at 4.99 Å and in none at 5.10 Å. The spins form alternating (100) layers, 4.3 Å apart.", "This is the lowest state found from nine collinear starts. The list's distances and energies, per Cu, are from rougher runs with fewer k-points, on the structure relaxed from parallel spins. With the full k-points, and relaxed only where that promised a gain, this state lies 12.5 meV per Cu below parallel spins. Relaxing this order promised next to no gain, so its structure is the one to which the parallel start relaxed. The list leaves out further states, from +0.3 up.", "Without a U, the gap in r²SCAN of a compound with moments on an open d shell can be several times too narrow."]}}